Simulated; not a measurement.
{"formula": "YGaAl4", "space_group": "Immm", "property": "optical response and colour of a metal", "method": {"name": "r²SCAN", "program": "dft", "known_error": "In our tests on 21 metals, its reflectance near 633 nm missed the measured one by 4 percentage points in the median, but by 19 to 28 in copper, TiN and AuAl₂, and in an earlier test by 38 in VN."}, "notes": ["The spectrum is that of independent particles, without local fields or spin–orbit coupling. The free electrons' damping isn't calculated, but taken as 0.1 eV. The transitions between bands are smeared by 0.1 eV, and their lifetimes, which would smooth peaks and dips, are left out.", "A reflectance is a flat surface's at normal incidence, and the colour is that of its mirror reflection in daylight. They and ε are means over polarisations. The film is free-standing and has that mean ε, and the sunlight is AM1.5G. The sphere is far smaller than the wavelength, and a value for a range is a mean over photon energy. The dip is the lowest clear local minimum from 390 to 750 nm, and its place is only rough.", "The lowest plasmon is taken as the first energy at which ε₁ rises through zero with an ε₂ under 2, or under 5 if that zero is sharp. The strongest peak of energy loss can lie far higher. Over 8 eV ε₁ often grazes zero, so the plasmon can be many eV wide, and another zero could have counted. Its energy hasn't been tested against measurement."], "structure": {"cell": {"a": 4.467, "b": 5.974, "c": 8.506}, "sites": [["Y", "2a", 0, 0, 0], ["Ga", "2d", 0.5, 0, 0.5], ["Al", "8l", 0, 0.235, 0.3348]], "relaxed_in": "r²SCAN", "starting_structure": "a calculated one from the Alexandria database"}, "values": {"unscreened_plasma_energy_of_free_electrons_eV": 6.12, "least_unscreened_plasma_energy_over_polarisations_eV": 5.71, "polarisation_of_plasmon_and_onset": "along c", "lowest_plasmon_eV": 14.61, "interband_onset_eV": null, "reflectance_percent": {"450 nm": 74, "550 nm": 69, "633 nm": 71, "650 nm": 71}, "permittivity_at_633_nm": {"ε1": -17, "ε2": 34}, "dip_in_reflectance": {"wavelength_nm": 570, "reflectance_percent": 69}, "interband_ε2": {"0.5 eV": 101, "0.75 eV": 74, "1 eV": 61, "1.25 eV": 49, "1.5 eV": 41, "2 eV": 32, "3 eV": 16, "5 eV": 4.7}, "plasmonic_quality_−ε1/ε2_at_633_nm": 0.5, "colour_CIELAB": {"L*": 87, "a*": 1, "b*": -3, "C*": 3}, "sunlight_absorbed_by_an_opaque_piece_percent": 26, "daylight_through_a_10_nm_film_percent": 11, "width_of_hyperbolic_range_eV": 0.0, "absorption_of_a_small_sphere_in_water_um2_per_um3": {"400 to 700 nm": 7.9, "700 to 1350 nm": 2.7}, "mean_interband_ε2_from_800_to_2500_nm": 62}, "ground_state": {"method": "r²SCAN", "program": "dft", "energy_above_hull_meV_per_atom": 137, "magnetic_order": "none"}, "notes_on_the_results": {"notes": ["The free electrons' plasma energy is 6.12 eV (6.2 along a, 5.7 along b and 6.4 along c). The plasmon is given for light polarised along c, where the crystal conducts best. With the transitions between bands, the lowest plasmon lies at 14.61 eV, where that polarisation's ε₁ rises through zero and ε₂, with the free electrons' part, is 0.10.", "For light polarised along c, the ε₂ of the transitions between bands is already over 1 at 0.3 eV, the lowest energy that is looked at, so no onset is given. A clear window, in which it stays under 1 just above the plasmon, is looked for only where the plasmon lies under 5 eV.", "At 633 nm, depending on the polarisation, it reflects 70% along a, 75% along b and 69% along c, a contrast of 6 points.", "The absorption of a small sphere of it in water has no strong, clear peak between 0.5 and 5 eV, but rises to 69 μm² per μm³ by 5 eV. The sphere's plasmon needs ε₁ near −3.5 and a small ε₂."]}, "run_times": {"this_property": ["r²SCAN single point with independent-particle optics (6 atoms, 576 k-points, 288-point k-mesh for the optics, 59 bands, k·p interpolation between the k-points): 51 s on 4 vCPUs (AMD EPYC)."]}}